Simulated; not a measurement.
{"material": "amorphous SiO₂/largely crystalline HfO₂ with an oxide layer of Th", "family": "dipole layers between amorphous silica and largely crystalline hafnia", "design": {"dopant": "Th", "codopant": null, "share": 50}, "added_cations_1e14_per_cm2": {"Th": 7.26}, "method": "Learned potentials made this structure. NEP89 quenched the two films, and PET-MAD relaxed them, and then, with every mass set to 25 u, melted the middle of the stack at 5000 K, held it at 3200 K for 4.5 ps, cooled it to 1400 K in 9 ps and then to 100 K, and relaxed it. r²SCAN at 500 eV (PAW, Γ point, dipole correction) then relaxed it for up to 12 steps, towards 0.12 eV/Å. Atoms tagged 0 stayed where the potentials put them, and those tagged 2 moved as one body. The undoped stacks' and crystalline oxides' values were calculated beforehand in the DFT code, with the same PAW files. A threshold shift is the vacuum step of a blank, which is the same stack with a layer of HfO₂, less this stack's.", "check_against_measurements": "This method missed its check: for six elements, differences between mean shifts were 0.32 V off, where 0.25 was allowed and predicting no change gives 0.44. That supports a large change's direction, and not its size. The other quantities are unchecked. No measured shift was compared for Th.", "limits": "There is no silicon channel, gate metal or fixed charge, and the layer was put at the interface by hand. The potentials have no explicit long-range electrostatics. PET-MAD's energies favour large dipoles more than r²SCAN's do, so it probably exaggerates differences between layers. The slab's free faces can set its gap. The melt's height is fixed by an assumed volume for each oxide, which the added thickness mostly repeats.", "note": "This is one small glass. Its step scatters from glass to glass by 0.6 to 1.2 V, depending on the layer, so only the mean of many is a prediction. A state's shares are as the DFT code divides it among the atoms, and another division would give other shares.", "zero_of_the_shifts": "The blank only adds HfO₂ to HfO₂, which should shift nothing, yet its vacuum step lies 0.26 ± 0.05 V from that of the stack with no layer, for an unknown cause. So the zero of these shifts is unsure by about that much, and those from the blank were mostly more negative than the measured ones.", "threshold_shift_of_all_cells_V": {"mean": -0.469, "standard_error": 0.066, "cells": 127, "mean_from_the_stack_with_no_layer": -0.197}, "r2SCAN": {"vacuum_step_hafnia_less_silica_eV": -1.53, "slab_gap_eV": 3.961, "highest_filled_state_shares": {"O": 0.93, "Si": 0.02, "Hf": 0.01, "Th": 0.04}, "lowest_empty_state_shares": {"O": 0.39, "Si": 0.0, "Hf": 0.61, "Th": 0.0}, "threshold_shift_V": 0.161, "largest_force_left_eV_per_angstrom": 0.133, "dopants": {"Th": {"effective_coordination_number": 5.35, "oxygen_bond_angstrom": 2.307, "share_of_its_oxygens_on_Si": 0.35, "share_of_its_oxygens_on_Hf": 0.59}}, "Si_O_Si_bridges": 40, "oxygens_on_one_Si": 16, "O_O_bonds": 0}, "structure_from_the_learned_potentials": {"cell_angstrom": [10.5, 10.5, 30.0], "elements": "O O Si O O O O Si Si O O Si O O O Si O O Si Si Si O O Si O O O Si O O Si Si O O O O O Si Si O O O Si Si O O Si O O Si O O O O O O O O O Si O Si Si O O O O Si Si O O Si Hf O O O Hf Hf O O O Hf O Hf O Hf Hf O O Hf Hf O O O O Hf O O O O Hf Hf O Hf Hf O O O O O O O O O Hf Hf Hf Hf O O O O O Hf O O Hf O O O O Hf O O O Hf Hf O O O Hf O O O Th O O O O O O O O O Th O Th O O O Th O Th O O Th Th Th", "tags": "100010111010110001101101111100110011101101010001000101011110010100001000112212121111212222222122211212122112112211121222122111111112122211221221111111111111111111111111", "positions_angstrom": [[6.922, 2.559, 13.846], [0.514, 7.755, 8.216], [7.578, 5.099, 6.255], [5.448, 2.96, 7.609], [0.238, 4.028, 18.847], [6.96, 9.418, 6.038], [8.688, 8.992, 17.444], [5.561, 3.334, 13.378], [2.668, 0.552, 9.659], [1.35, 4.02, 5.67], [3.265, 0.38, 11.165], [0.034, 3.964, 6.655], [1.284, 1.354, 9.724], [3.602, 8.066, 12.808], [3.249, 5.728, 5.901], [6.077, 6.374, 8.509], [7.47, 6.648, 5.681], [9.873, 6.03, 9.965], [10.24, 1.657, 9.99], [3.808, 7.034, 6.665], [2.797, 4.769, 10.635], [5.896, 4.527, 12.331], [5.039, 7.69, 5.836], [8.201, 1.76, 14.415], [10.037, 4.679, 12.2], [9.953, 1.184, 11.534], [1.906, 3.606, 11.305], [6.729, 5.484, 11.353], [6.71, 7.757, 7.942], [0.316, 5.029, 7.846], [6.572, 10.443, 9.987], [4.674, 0.955, 11.823], [4.504, 6.445, 8.039], [2.979, 3.756, 7.742], [9.575, 2.605, 14.448], [5.82, 1.225, 10.686], [7.886, 4.562, 10.731], [4.164, 3.02, 8.566], [9.492, 4.592, 10.686], [0.568, 9.902, 16.4], [4.05, 3.232, 5.418], [1.957, 5.837, 9.659], [5.555, 2.891, 6.003], [8.849, 7.572, 16.564], [9.461, 0.794, 8.849], [3.743, 1.508, 8.974], [9.966, 0.881, 7.319], [7.969, 10.217, 10.862], [0.534, 10.145, 7.007], [2.902, 4.169, 6.151], [2.411, 9.718, 8.746], [5.948, 6.144, 10.091], [6.595, 4.036, 5.491], [3.042, 7.211, 18.794], [0.008, 2.388, 7.043], [5.21, 10.335, 12.834], [9.886, 9.094, 12.49], [9.267, 5.341, 14.768], [5.744, 9.115, 10.381], [0.559, 6.25, 8.857], [9.084, 4.483, 6.089], [9.024, 10.399, 12.093], [1.488, 8.949, 7.66], [4.086, 4.008, 9.896], [8.576, 0.774, 6.509], [6.12, 1.372, 5.828], [6.996, 5.216, 7.79], [7.029, 0.372, 6.764], [2.94, 6.611, 13.206], [2.605, 8.134, 6.775], [6.599, 0.377, 8.388], [6.583, 7.89, 6.317], [1.421, 5.755, 19.206], [2.855, 9.128, 20.891], [6.451, 5.619, 24.574], [1.532, 0.371, 22.768], [4.06, 3.997, 20.454], [2.643, 9.118, 23.05], [7.214, 6.81, 12.169], [9.309, 3.869, 22.569], [0.437, 7.672, 19.376], [6.926, 9.328, 18.927], [9.589, 6.405, 17.422], [9.304, 3.899, 20.338], [4.009, 2.121, 24.538], [1.417, 2.169, 18.997], [0.056, 0.367, 24.155], [4.062, 0.371, 22.574], [9.257, 2.12, 24.529], [2.646, 2.12, 23.059], [7.893, 5.618, 23.046], [9.256, 5.623, 24.525], [6.452, 9.114, 24.574], [3.18, 2.118, 20.904], [1.2, 2.119, 24.582], [5.307, 0.365, 24.159], [4.059, 3.868, 22.575], [5.304, 5.648, 17.418], [4.459, 2.495, 17.028], [6.778, 3.866, 22.767], [4.082, 7.411, 20.487], [5.306, 7.366, 24.152], [10.468, 5.597, 20.689], [5.307, 3.867, 24.16], [7.895, 2.118, 23.052], [8.005, 5.489, 20.842], [5.275, 5.804, 20.372], [1.529, 3.869, 22.769], [5.778, 9.359, 17.385], [2.81, 0.55, 18.842], [9.306, 7.367, 22.563], [6.779, 0.367, 22.765], [2.745, 3.839, 18.932], [2.762, 5.634, 20.901], [9.555, 0.402, 17.181], [0.054, 3.868, 24.158], [5.504, 8.464, 12.324], [2.643, 5.62, 23.052], [1.198, 5.621, 24.576], [9.31, 0.372, 22.567], [7.497, 7.335, 19.184], [4.057, 7.366, 22.568], [6.452, 2.115, 24.578], [4.064, 0.26, 20.426], [8.151, 2.187, 20.933], [0.304, 2.045, 17.298], [9.317, 0.605, 20.482], [5.724, 0.721, 19.465], [1.602, 5.512, 17.179], [5.377, 8.9, 20.252], [8.068, 3.994, 18.518], [0.054, 7.368, 24.15], [8.443, 9.201, 20.79], [1.526, 7.369, 22.758], [4.009, 9.116, 24.524], [7.893, 9.117, 23.044], [6.653, 5.46, 18.905], [9.691, 7.995, 15.184], [6.777, 7.368, 22.757], [1.201, 9.115, 24.574], [9.218, 7.219, 20.387], [9.258, 9.119, 24.52], [4.007, 5.621, 24.53], [0.187, 2.177, 20.568], [10.202, 4.357, 16.463], [6.196, 8.264, 14.134], [3.611, 6.238, 14.643], [8.372, 0.442, 13.477], [8.03, 1.315, 16.02], [3.288, 5.645, 11.942], [1.34, 6.966, 13.398], [4.885, 3.89, 14.69], [5.67, 3.567, 19.418], [1.515, 0.725, 13.756], [3.506, 4.425, 16.297], [0.172, 0.108, 19.014], [1.416, 9.214, 14.4], [4.474, 2.339, 12.642], [7.354, 7.049, 16.273], [2.903, 8.734, 16.043], [9.407, 6.779, 13.253], [8.147, 0.605, 18.735], [1.865, 9.077, 18.118], [1.598, 3.798, 15.046], [9.914, 3.233, 9.902], [0.997, 2.803, 13.174], [6.326, 2.112, 17.825], [5.242, 7.699, 15.94]]}, "structure_after_r2SCAN": {"cell_angstrom": [10.5, 10.5, 30.0], "elements": "O O Si O O O O Si Si O O Si O O O Si O O Si Si Si O O Si O O O Si O O Si Si O O O O O Si Si O O O Si Si O O Si O O Si O O O O O O O O O Si O Si Si O O O O Si Si O O Si Hf O O O Hf Hf O O O Hf O Hf O Hf Hf O O Hf Hf O O O O Hf O O O O Hf Hf O Hf Hf O O O O O O O O O Hf Hf Hf Hf O O O O O Hf O O Hf O O O O Hf O O O Hf Hf O O O Hf O O O Th O O O O O O O O O Th O Th O O O Th O Th O O Th Th Th", "tags": "100010111010110001101101111100110011101101010001000101011110010100001000112212121111212222222122211212122112112211121222122111111112122211221221111111111111111111111111", "positions_angstrom": [[6.924, 2.635, 13.498], [0.514, 7.755, 8.216], [7.578, 5.099, 6.255], [5.448, 2.96, 7.609], [0.039, 4.189, 18.58], [6.96, 9.418, 6.038], [8.48, 9.129, 17.342], [5.507, 3.407, 13.307], [2.672, 0.548, 9.658], [1.35, 4.02, 5.67], [3.296, 0.354, 11.142], [0.034, 3.964, 6.655], [1.28, 1.342, 9.762], [3.52, 8.136, 12.752], [3.249, 5.728, 5.901], [6.077, 6.374, 8.509], [7.47, 6.648, 5.681], [9.86, 6.019, 9.94], [10.231, 1.658, 9.978], [3.808, 7.034, 6.665], [2.809, 4.817, 10.534], [5.766, 4.651, 12.298], [5.039, 7.69, 5.836], [8.111, 1.808, 14.175], [10.003, 4.729, 12.184], [9.894, 1.158, 11.5], [1.87, 3.667, 11.121], [6.697, 5.506, 11.322], [6.71, 7.757, 7.942], [0.316, 5.029, 7.846], [6.542, 10.423, 9.967], [4.677, 0.97, 11.822], [4.504, 6.445, 8.039], [2.979, 3.756, 7.742], [9.531, 2.555, 14.214], [5.843, 1.216, 10.7], [7.844, 4.548, 10.729], [4.164, 3.02, 8.566], [9.451, 4.606, 10.679], [0.324, 10.012, 16.018], [4.05, 3.232, 5.418], [1.994, 5.91, 9.58], [5.555, 2.891, 6.003], [8.56, 7.608, 16.696], [9.461, 0.794, 8.849], [3.743, 1.508, 8.974], [9.966, 0.881, 7.319], [7.958, 10.121, 10.785], [0.534, 10.145, 7.007], [2.902, 4.169, 6.151], [2.411, 9.718, 8.746], [5.914, 6.16, 10.075], [6.595, 4.036, 5.491], [2.814, 7.428, 18.39], [0.008, 2.388, 7.043], [5.201, 10.335, 12.834], [9.865, 9.116, 12.493], [8.781, 5.236, 14.662], [5.684, 9.116, 10.348], [0.559, 6.25, 8.857], [9.084, 4.483, 6.089], [8.965, 10.374, 12.026], [1.488, 8.949, 7.66], [4.124, 4.043, 9.862], [8.576, 0.774, 6.509], [6.12, 1.372, 5.828], [6.996, 5.216, 7.79], [7.029, 0.372, 6.764], [2.829, 6.669, 13.076], [2.605, 8.134, 6.775], [6.599, 0.377, 8.388], [6.583, 7.89, 6.317], [1.114, 6.018, 18.85], [2.552, 9.387, 20.482], [6.141, 5.882, 24.166], [1.222, 0.634, 22.36], [3.862, 4.299, 20.035], [2.333, 9.381, 22.642], [7.232, 6.847, 12.068], [8.999, 4.133, 22.162], [0.297, 7.975, 19.123], [6.651, 9.625, 18.696], [9.174, 6.545, 17.82], [9.026, 4.13, 19.973], [3.699, 2.384, 24.131], [1.238, 2.399, 18.774], [-0.253, 0.631, 23.748], [3.752, 0.635, 22.166], [8.948, 2.384, 24.122], [2.336, 2.384, 22.651], [7.583, 5.882, 22.638], [8.946, 5.887, 24.118], [6.143, 9.377, 24.167], [2.844, 2.398, 20.484], [0.89, 2.382, 24.174], [4.998, 0.629, 23.751], [3.75, 4.131, 22.167], [4.895, 5.836, 17.112], [4.101, 2.571, 16.876], [6.469, 4.13, 22.36], [3.829, 7.639, 20.098], [4.996, 7.629, 23.745], [10.189, 5.842, 20.346], [4.997, 4.13, 23.752], [7.585, 2.381, 22.644], [7.721, 5.688, 20.386], [5.015, 6.074, 19.904], [1.22, 4.132, 22.361], [5.62, 9.569, 17.066], [2.582, 0.778, 18.482], [8.997, 7.631, 22.155], [6.469, 0.631, 22.357], [2.517, 4.135, 18.546], [2.5, 5.898, 20.522], [9.377, 0.554, 16.884], [-0.256, 4.132, 23.75], [5.46, 8.469, 12.284], [2.333, 5.884, 22.645], [0.889, 5.885, 24.168], [9.001, 0.636, 22.16], [7.045, 7.648, 19.038], [3.747, 7.63, 22.161], [6.142, 2.378, 24.171], [3.808, 0.51, 20.059], [7.872, 2.44, 20.543], [0.102, 2.205, 17.022], [9.065, 0.857, 20.107], [5.506, 0.993, 19.176], [1.179, 5.752, 16.834], [5.035, 9.212, 19.931], [7.856, 4.134, 18.032], [-0.256, 7.632, 23.742], [8.184, 9.473, 20.415], [1.216, 7.632, 22.35], [3.7, 9.38, 24.117], [7.583, 9.381, 22.637], [6.503, 5.754, 18.409], [9.447, 7.735, 15.331], [6.467, 7.631, 22.349], [0.891, 9.379, 24.167], [8.958, 7.448, 19.901], [8.948, 9.383, 24.112], [3.698, 5.885, 24.122], [-0.06, 2.393, 20.283], [9.917, 4.376, 16.28], [6.194, 8.149, 14.06], [3.49, 6.254, 14.498], [8.232, 0.402, 13.366], [7.841, 1.473, 15.767], [3.249, 5.708, 11.846], [1.24, 7.018, 13.26], [4.971, 3.877, 14.717], [5.474, 3.848, 19.018], [1.655, 0.832, 13.506], [3.246, 4.495, 16.097], [-0.041, 0.317, 18.701], [1.414, 9.35, 14.104], [4.425, 2.381, 12.59], [7.074, 6.954, 16.539], [2.803, 8.932, 15.806], [9.251, 6.776, 13.299], [7.92, 0.871, 18.372], [1.642, 9.306, 17.839], [1.392, 3.913, 14.868], [9.89, 3.231, 9.925], [0.962, 2.852, 12.997], [6.086, 2.332, 17.462], [4.964, 7.835, 15.809]]}, "run_times": ["melt and quench of 2 cells with the learned potential PET-MAD, 64 runs (168 atoms): 2,776 to 5,001 s each on 4 vCPUs (AMD EPYC, Intel Xeon).", "r²SCAN relaxation, 127 runs (168 atoms): 162 to 802 s each on 16 vCPUs (AMD EPYC, Intel Xeon).", "HSE06 single point, 4 runs (168 atoms): 509 to 933 s each on 16 vCPUs (AMD EPYC, Intel Xeon)."]}